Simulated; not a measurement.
{"material": "amorphous SiO₂/largely crystalline HfO₂ with an oxide layer of 50% Ba and 50% Ta", "family": "dipole layers between amorphous silica and largely crystalline hafnia", "design": {"dopant": "Ta", "codopant": "Ba", "share": 50}, "added_cations_1e14_per_cm2": {"Ba": 3.63, "Ta": 3.63}, "method": "Learned potentials made this structure. NEP89 quenched the two films, and PET-MAD relaxed them, and then, with every mass set to 25 u, melted the middle of the stack at 5000 K, held it at 3200 K for 4.5 ps, cooled it to 1400 K in 9 ps and then to 100 K, and relaxed it. r²SCAN at 500 eV (PAW, Γ point, dipole correction) then relaxed it for up to 12 steps, towards 0.12 eV/Å. Atoms tagged 0 stayed where the potentials put them, and those tagged 2 moved as one body. The undoped stacks' and crystalline oxides' values were calculated beforehand in the DFT code, with the same PAW files. A threshold shift is the vacuum step of a blank, which is the same stack with a layer of HfO₂, less this stack's.", "check_against_measurements": "This method missed its check: for six elements, differences between mean shifts were 0.32 V off, where 0.25 was allowed and predicting no change gives 0.44. That supports a large change's direction, and not its size. The other quantities are unchecked. No measured shift was compared for Ba.", "limits": "There is no silicon channel, gate metal or fixed charge, and the layer was put at the interface by hand. The potentials have no explicit long-range electrostatics. PET-MAD's energies favour large dipoles more than r²SCAN's do, so it probably exaggerates differences between layers. The slab's free faces can set its gap. The melt's height is fixed by an assumed volume for each oxide, which the added thickness mostly repeats.", "note": "This is one small glass. Its step scatters from glass to glass by 0.6 to 1.2 V, depending on the layer, so only the mean of many is a prediction. A state's shares are as the DFT code divides it among the atoms, and another division would give other shares.", "zero_of_the_shifts": "The blank only adds HfO₂ to HfO₂, which should shift nothing, yet its vacuum step lies 0.26 ± 0.05 V from that of the stack with no layer, for an unknown cause. So the zero of these shifts is unsure by about that much, and those from the blank were mostly more negative than the measured ones.", "threshold_shift_of_all_cells_V": {"mean": -0.731, "standard_error": 0.082, "cells": 128, "mean_from_the_stack_with_no_layer": -0.466}, "r2SCAN": {"vacuum_step_hafnia_less_silica_eV": 0.389, "slab_gap_eV": 3.458, "highest_filled_state_shares": {"Si": 0.03, "O": 0.95, "Hf": 0.0, "Ba": 0.01, "Ta": 0.0}, "lowest_empty_state_shares": {"Si": 0.37, "O": 0.62, "Hf": 0.0, "Ba": 0.01, "Ta": 0.0}, "threshold_shift_V": -1.01, "largest_force_left_eV_per_angstrom": 0.045, "dopants": {"Ba": {"effective_coordination_number": 6.43, "oxygen_bond_angstrom": 2.775, "share_of_its_oxygens_on_Si": 0.54, "share_of_its_oxygens_on_Hf": 0.5}, "Ta": {"effective_coordination_number": 4.84, "oxygen_bond_angstrom": 1.932, "share_of_its_oxygens_on_Si": 0.2, "share_of_its_oxygens_on_Hf": 0.7}}, "Si_O_Si_bridges": 43, "oxygens_on_one_Si": 10, "O_O_bonds": 0}, "structure_from_the_learned_potentials": {"cell_angstrom": [10.5, 10.5, 30.0], "elements": "Si O O Si Si O O O O Si O O O Si O Si O Si O O O O Si O Si Si Si Si O O Si O O O Si Si Si Si O O O O Si O O O Si O O O O O O O O Si O O O O O O O O O Si O Si O Si O Si O O O Hf O O Hf O Hf Hf Hf O O Hf Hf O Hf O O O Hf O Hf O O O O O Hf Hf O O Hf O Hf O O O O O O Hf Hf O O Hf O O O O O Hf O Hf O O O Hf O Hf O O O Hf Hf O O Hf O O O O O O O Ba Ba O O O O Ba Ba O Ta O O O O Ta Ta O O Ta", "tags": "0111101011101010110111000111001100110100100001010011111111011110001000012122112121212112222112111121222122111121111221221211222222122112121121211111111111111111111111", "positions_angstrom": [[6.169, 8.598, 8.599], [1.11, 10.455, 11.656], [9.914, 3.226, 9.829], [10.155, 10.12, 11.024], [9.641, 6.77, 11.95], [3.147, 6.063, 6.839], [0.095, 7.475, 16.358], [7.966, 6.501, 6.096], [5.437, 8.23, 10.075], [5.026, 6.545, 14.101], [3.96, 0.256, 18.64], [3.481, 0.656, 8.259], [4.323, 5.32, 13.228], [1.668, 5.991, 7.53], [5.171, 7.691, 12.82], [1.436, 3.488, 6.23], [9.3, 9.631, 17.157], [9.258, 9.107, 13.827], [7.749, 8.847, 8.79], [3.386, 8.106, 18.879], [4.933, 1.243, 10.298], [3.314, 6.838, 11.088], [9.06, 3.06, 6.576], [9.16, 4.525, 7.22], [2.323, 1.757, 8.447], [10.473, 3.989, 11.169], [5.359, 4.648, 12.108], [1.839, 6.329, 10.609], [2.502, 4.258, 5.217], [5.231, 5.897, 5.439], [8.955, 7.982, 9.445], [9.525, 5.154, 11.842], [0.892, 1.212, 8.968], [1.892, 6.64, 9.009], [4.901, 7.19, 11.232], [10.477, 2.333, 13.871], [6.396, 6.218, 6.583], [2.167, 0.642, 12.748], [6.425, 4.864, 7.52], [9.197, 1.808, 7.609], [6.334, 5.864, 14.755], [5.918, 7.503, 7.439], [6.14, 3.351, 6.943], [2.119, 2.193, 6.894], [5.834, 2.175, 8.013], [2.948, 2.849, 9.432], [3.899, 4.96, 5.867], [3.371, 10.334, 13.378], [10.445, 3.09, 5.636], [4.702, 3.563, 6.194], [0.022, 9.477, 14.77], [1.332, 1.395, 13.96], [0.709, 7.116, 11.515], [9.377, 7.445, 13.421], [1.403, 4.764, 10.847], [3.792, 2.393, 10.732], [4.539, 3.71, 11.138], [9.253, 0.767, 10.247], [7.493, 2.953, 6.061], [6.497, 3.848, 12.869], [4.04, 7.132, 15.267], [10.19, 8.977, 9.831], [9.227, 9.729, 12.301], [9.209, 6.753, 8.427], [0.376, 6.528, 6.609], [5.028, 0.92, 8.678], [8.555, 7.344, 10.885], [9.854, 1.72, 9.092], [5.696, 10.062, 8.178], [9.309, 6.097, 6.979], [1.32, 4.409, 7.59], [0.189, 9.08, 16.424], [7.384, 10.077, 22.965], [7.638, 0.81, 18.904], [2.13, 2.341, 24.731], [5.634, 3.712, 23.255], [9.489, 4.873, 17.442], [0.331, 8.589, 19.158], [3.886, 6.296, 24.358], [2.155, 8.474, 21.084], [2.134, 3.711, 23.258], [7.438, 2.049, 20.594], [9.133, 8.963, 23.258], [5.685, 0.914, 20.343], [5.637, 5.151, 24.782], [7.92, 1.071, 15.725], [0.28, 7.386, 20.706], [7.383, 7.551, 22.774], [0.386, 6.298, 24.358], [0.381, 7.55, 22.774], [9.134, 7.592, 24.731], [5.579, 8.688, 21.08], [2.073, 9.812, 19.123], [5.636, 10.401, 24.781], [2.213, 4.499, 18.983], [7.887, 9.572, 14.567], [9.18, 0.949, 20.862], [0.693, 5.704, 19.708], [2.131, 7.591, 24.733], [9.119, 8.772, 21.067], [2.133, 8.962, 23.259], [7.386, 6.297, 24.357], [3.879, 7.55, 22.775], [0.144, 3.261, 19.039], [0.384, 1.048, 24.356], [0.384, 10.075, 22.968], [0.471, 1.982, 20.626], [5.59, 3.391, 21.147], [2.114, 3.386, 20.939], [0.455, 0.612, 19.081], [0.38, 2.299, 22.772], [5.763, 6.195, 20.918], [4.037, 3.293, 19.002], [9.134, 4.8, 19.574], [7.362, 7.467, 20.619], [9.134, 10.401, 24.781], [3.878, 2.299, 22.772], [5.664, 4.754, 19.522], [0.386, 4.827, 22.968], [2.135, 10.4, 24.782], [2.602, 5.987, 17.462], [5.631, 2.342, 24.727], [3.595, 5.618, 19.966], [4.015, 7.417, 20.727], [2.137, 5.149, 24.783], [3.884, 1.048, 24.356], [9.131, 2.342, 24.727], [3.884, 4.826, 22.968], [5.632, 7.592, 24.729], [9.134, 3.713, 23.256], [7.381, 3.57, 19.282], [7.385, 1.049, 24.354], [3.883, 10.075, 22.968], [9.18, 3.473, 21.15], [7.514, 6.062, 19.099], [5.634, 8.963, 23.257], [3.951, 2.006, 20.55], [7.38, 2.302, 22.771], [7.352, 8.857, 19.078], [9.215, 10.025, 19.29], [9.135, 5.151, 24.781], [9.075, 6.271, 20.991], [7.385, 4.828, 22.966], [5.316, 5.861, 17.746], [1.604, 9.705, 17.027], [2.296, 0.8, 20.668], [0.104, 2.908, 12.346], [3.494, 1.277, 16.096], [5.913, 10.371, 12.743], [5.823, 5.866, 11.133], [9.12, 1.535, 14.114], [6.203, 0.551, 16.89], [2.847, 1.863, 11.877], [7.915, 7.143, 16.735], [1.493, 5.898, 15.136], [9.54, 1.683, 16.829], [5.924, 10.252, 18.548], [4.615, 3.563, 15.581], [5.372, 8.649, 17.434], [6.291, 1.661, 14.469], [7.604, 3.196, 16.015], [4.118, 7.146, 17.292], [10.383, 3.3, 16.983], [1.772, 3.439, 17.148], [0.133, 3.531, 14.987], [6.242, 3.585, 14.829]]}, "structure_after_r2SCAN": {"cell_angstrom": [10.5, 10.5, 30.0], "elements": "Si O O Si Si O O O O Si O O O Si O Si O Si O O O O Si O Si Si Si Si O O Si O O O Si Si Si Si O O O O Si O O O Si O O O O O O O O Si O O O O O O O O O Si O Si O Si O Si O O O Hf O O Hf O Hf Hf Hf O O Hf Hf O Hf O O O Hf O Hf O O O O O Hf Hf O O Hf O Hf O O O O O O Hf Hf O O Hf O O O O O Hf O Hf O O O Hf O Hf O O O Hf Hf O O Hf O O O O O O O Ba Ba O O O O Ba Ba O Ta O O O O Ta Ta O O Ta", "tags": "0111101011101010110111000111001100110100100001010011111111011110001000012122112121212112222112111121222122111121111221221211222222122112121121211111111111111111111111", "positions_angstrom": [[6.169, 8.598, 8.599], [1.355, 10.411, 11.358], [9.912, 3.235, 9.758], [10.338, 10.068, 10.896], [9.692, 6.705, 11.896], [3.147, 6.063, 6.839], [0.742, 6.884, 15.766], [7.966, 6.501, 6.096], [5.442, 8.228, 10.042], [5.327, 6.366, 13.897], [4.403, -0.317, 18.419], [3.481, 0.656, 8.259], [4.594, 5.185, 12.991], [1.668, 5.991, 7.53], [5.401, 7.563, 12.693], [1.436, 3.488, 6.23], [9.864, 8.81, 16.934], [9.497, 8.952, 13.726], [7.749, 8.847, 8.79], [3.883, 7.483, 18.609], [4.953, 1.194, 10.287], [3.397, 6.757, 11.053], [9.06, 3.06, 6.576], [9.16, 4.525, 7.22], [2.323, 1.757, 8.447], [10.54, 3.954, 11.089], [5.607, 4.545, 11.839], [1.895, 6.304, 10.597], [2.502, 4.258, 5.217], [5.231, 5.897, 5.439], [8.983, 7.996, 9.417], [9.572, 5.096, 11.741], [0.892, 1.212, 8.968], [1.892, 6.64, 9.009], [4.994, 7.092, 11.141], [10.57, 2.11, 13.638], [6.396, 6.218, 6.583], [2.338, 0.517, 12.566], [6.425, 4.864, 7.52], [9.197, 1.808, 7.609], [6.637, 5.633, 14.471], [5.918, 7.503, 7.439], [6.14, 3.351, 6.943], [2.119, 2.193, 6.894], [5.834, 2.175, 8.013], [2.939, 2.824, 9.446], [3.899, 4.96, 5.867], [3.575, 10.188, 13.089], [10.445, 3.09, 5.636], [4.702, 3.563, 6.194], [0.347, 9.161, 14.567], [1.365, 1.1, 13.739], [0.752, 7.086, 11.467], [9.35, 7.313, 13.355], [1.471, 4.737, 10.8], [3.852, 2.385, 10.71], [4.692, 3.698, 10.873], [9.318, 0.718, 10.24], [7.493, 2.953, 6.061], [6.714, 3.666, 12.556], [4.336, 6.829, 15.078], [10.265, 8.956, 9.678], [9.541, 9.587, 12.208], [9.209, 6.753, 8.427], [0.376, 6.528, 6.609], [5.028, 0.92, 8.678], [8.617, 7.349, 10.851], [9.854, 1.72, 9.092], [5.696, 10.062, 8.178], [9.309, 6.097, 6.979], [1.32, 4.409, 7.59], [0.725, 8.459, 16.072], [7.871, 9.319, 22.631], [8.13, 0.155, 18.515], [2.617, 1.584, 24.396], [6.122, 2.955, 22.921], [9.935, 4.299, 17.198], [0.856, 7.905, 18.861], [4.373, 5.539, 24.024], [2.641, 7.74, 20.78], [2.621, 2.954, 22.924], [7.93, 1.353, 20.26], [9.62, 8.206, 22.924], [6.196, 0.197, 20.033], [6.124, 4.394, 24.447], [8.028, 0.898, 15.454], [0.779, 6.683, 20.387], [7.87, 6.794, 22.44], [0.873, 5.54, 24.024], [0.868, 6.792, 22.439], [9.621, 6.835, 24.397], [6.063, 7.966, 20.757], [2.527, 9.16, 18.823], [6.123, 9.644, 24.447], [2.72, 3.835, 18.663], [8.145, 9.5, 14.431], [9.644, 0.226, 20.525], [1.184, 4.994, 19.406], [2.618, 6.834, 24.399], [9.609, 8.045, 20.724], [2.62, 8.204, 22.925], [7.873, 5.54, 24.023], [4.366, 6.792, 22.44], [0.574, 2.567, 18.716], [0.871, 0.291, 24.022], [0.871, 9.318, 22.633], [0.928, 1.27, 20.304], [6.047, 2.667, 20.778], [2.612, 2.662, 20.556], [0.914, -0.044, 18.722], [0.867, 1.542, 22.437], [6.255, 5.482, 20.586], [4.51, 2.594, 18.6], [9.6, 4.131, 19.306], [7.846, 6.782, 20.29], [9.621, 9.644, 24.447], [4.364, 1.542, 22.438], [6.153, 4.076, 19.178], [0.873, 4.069, 22.634], [2.622, 9.643, 24.448], [3.117, 5.352, 17.195], [6.118, 1.585, 24.393], [4.09, 4.919, 19.643], [4.51, 6.71, 20.426], [2.624, 4.392, 24.449], [4.372, 0.291, 24.022], [9.618, 1.585, 24.393], [4.371, 4.069, 22.634], [6.119, 6.835, 24.395], [9.621, 2.956, 22.921], [7.868, 2.892, 18.961], [7.872, 0.292, 24.02], [4.37, 9.318, 22.634], [9.66, 2.738, 20.824], [8.006, 5.396, 18.782], [6.12, 8.206, 22.923], [4.413, 1.281, 20.169], [7.867, 1.544, 22.437], [7.812, 8.218, 18.78], [9.686, 9.307, 18.948], [9.622, 4.394, 24.447], [9.561, 5.567, 20.698], [7.872, 4.071, 22.631], [5.812, 5.299, 17.45], [2.119, 9.091, 16.712], [2.729, 0.09, 20.386], [0.272, 2.821, 12.182], [3.901, 0.87, 15.924], [6.16, 10.215, 12.472], [5.975, 5.823, 10.893], [9.14, 1.436, 13.768], [6.47, 0.154, 16.629], [2.985, 1.918, 11.935], [8.492, 6.478, 16.419], [2.187, 5.071, 14.847], [9.766, 1.191, 16.436], [6.393, 9.655, 18.233], [4.726, 3.41, 15.204], [5.846, 8.108, 17.128], [6.366, 1.47, 14.208], [7.667, 2.987, 15.804], [4.579, 6.576, 17.044], [10.774, 2.715, 16.746], [2.18, 2.843, 16.775], [0.312, 3.219, 14.799], [6.387, 3.395, 14.537]]}, "run_times": ["melt and quench of 2 cells with the learned potential PET-MAD, 64 runs (166 atoms): 1,967 to 9,373 s each on 4 vCPUs (AMD EPYC, Intel Xeon).", "r²SCAN relaxation, 128 runs (166 atoms): 128 to 1,095 s each on 16 vCPUs (AMD EPYC, Intel Xeon).", "HSE06 single point, 4 runs (166 atoms): 546 to 1,048 s each on 16 vCPUs (AMD EPYC, Intel Xeon)."]}